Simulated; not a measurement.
{"formula": "ZrPd3", "space_group": "P6_3/mmc", "property": "dilute substitutional solute", "of": {"solute": "Y"}, "method": {"name": "r²SCAN supercell, relaxed in a fixed cell and corrected for its strain", "program": "dft", "known_error": "In pure non-magnetic metals, plain r²SCAN missed 22 measured heats of solution by 0.13 eV on average and up to 0.5, 32 changes of volume by 0.6 Å³ and up to 3.8, with transition metals' the worst, and 18 bindings with a vacancy by 0.07 eV and up to 0.2, and all three heats at saturation were 0.3 to 0.7 eV too high; no compound was checked."}, "notes": ["One atom of Y took the place of one of Zr or Pd in a supercell of 48 atoms that repeats every 9.3 Å, and the atoms were relaxed in the fixed cell. Each of four unlike sites was calculated.", "An element's sites are numbered in the order in which the structure lists them."], "structure": {"cell": {"a": 5.643, "c": 9.282}, "sites": [["Zr", "2a", 0, 0, 0], ["Zr", "2c", "1/3", "2/3", 0.25], ["Pd", "6g", 0.5, 0, 0], ["Pd", "6h", 0.8304, 0.6608, 0.25]], "relaxed_in": "r²SCAN", "starting_structure": "a measured one from the Crystallography Open Database"}, "values": {"replaces": "Zr", "site": ["Zr", "2c", "1/3", "2/3", 0.25], "heat_of_solution_from_its_element_eV": -3.44, "chemical_potential_of_the_replaced_atom_for_that_heat_from_its_element_eV": -2.91, "heat_of_solution_at_saturation_eV": -0.2, "change_of_volume_Å3_per_solute_atom": 3.8}, "ground_state": {"method": "r²SCAN", "program": "dft", "energy_above_hull_meV_per_atom": 0, "magnetic_order": "none"}, "notes_on_the_results": {"notes": ["Its heat of solution on Zr2 is −3.44 eV, counted from hcp Y (space group P6_3/mmc, ferromagnetic in r²SCAN, unlike the real metal; the moments lower that metal by about 40 meV per Y atom), so dissolving it gives off heat. That is for the growth of the host that favours the solute most, with a chemical potential, counted from the element at 0 K, of −2.91 eV for Zr, in equilibrium with solid ZrPd₅ (structure by analogy). The heat would be −3.25 eV on Zr1, 1.38 eV on Pd2 and 1.62 eV on Pd1, in the growth that favours each. So those differences needn't be site preferences. The Y prefers the site of Zr2 to that of Pd2 by 5.66 eV where the host is grown poorest in Zr, and the site of Zr2 to that of Pd2 by 2.31 eV where it is poorest in Pd. At saturation the heat on Zr2 is −0.20 eV, with chemical potentials, counted from the elements at 0 K, of −0.95 eV for Y and −0.62 eV for Zr, in equilibrium with solid YZr₂Pd₉ from Alexandria. That heat depends on how stable solid YZr₂Pd₉ really is, for which only a predicted structure was used. With little or no cost even then, it may dissolve far beyond the dilute limit, or form a compound that isn't listed.", "With the Y on Zr2, relaxing moves the nearest atoms: 12 Pd by 0.04 Å outwards. The Y stays on the site, and as nearest neighbours has 12 Pd at 2.87 Å. By the cell's stress and the host's bulk modulus, each atom of Y would swell the crystal by 3.8 Å³, or 24% of a mean atom's volume. This state has no moments, and no run started with one on the solute.", "On Zr1 the Y would change the volume by +4.1 Å³, and has 12 Pd at 2.86 to 2.90 Å. On Pd2 it would change the volume by +15.1 Å³, and has 8 Pd at 2.70 to 3.01 Å and 4 Zr at 3.04 to 3.15 Å. On Pd1 it would change the volume by +14.7 Å³, and has 8 Pd at 2.85 Å and 4 Zr at 3.02 to 3.07 Å.", "No site between the atoms was calculated. Each cell was relaxed again after the Y had been pushed 0.3 Å off its place, so that no symmetry could hold it. That gained no more than 0.02 eV. A lower form may still have been missed. Zero-point motion and the entropy of vibrations are left out."]}, "run_times": {"this_property": ["Choice of a supercell: 3 s on 16 vCPUs (AMD EPYC).", "r²SCAN single point, 11 runs: from 13 s (16 atoms, 756 k-points) to 3.0 min (48 atoms, 252 k-points) on 16 vCPUs, summing to 12 min.", "r²SCAN relaxation in a fixed cell, 12 runs (48 atoms, 3×3×3 k-mesh): from 16 s (3 steps) to 93 s (5 steps) on 16 vCPUs (AMD EPYC), summing to 10 min.", "Together these used 5.9 vCPU-hours.", "Its runs, timed or not, include those on the perfect crystal, but not any shared ones behind its elements' energies and its competing phases."]}}